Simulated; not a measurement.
{"reaction": "[Cu(H₂O)₆]²⁺ + H₃SiO₄⁻ ⇌ [Cu(H₃SiO₄)(H₂O)₅]⁺ + H₂O", "what": "Binding of H₃SiO₄⁻, to give Cu(II) with 1 × silicate, at a net charge of +1", "ligand": {"name": "silicate", "as_a_neutral_molecule": "H₄SiO₄", "SMILES_without_its_movable_protons,_and_with_its_donors_numbered": "[O-:1][Si]([O-:2])([O-:3])[O-:4]"}, "about": "An equilibrium in water at 25 °C and infinite dilution, of the sort that decides what wet etches, cleans and polishes dissolve and keep in solution. A complex here has one central atom, and is given in its lowest form found, with whatever number of bound waters that has. Ions and ligands are crossed to fill series, so many of these species would really precipitate, polymerise or react further, or form too slowly to be seen, and none of that is considered.", "series": ["Binding of H₃SiO₄⁻, to give M(II) with 1 × silicate, at a net charge of +1", "Binding of L, with a charge of −1, to give Cu(II) with 1 × L, at a net charge of +1", "Binding of H₃SiO₄⁻, to give Cu(II) with n × silicate, at a net charge of +2 − n"], "method": {"solvent": "There are two models of the water, both inside a continuum. The fuller one gives each solute 12 explicit outer waters, beyond any that are bound to its centre. The other has no outer waters. The continuum has no hydrogen bonds, and hydrates small or highly charged ions too weakly, so without outer waters a reaction that neutralises charge is often too favourable by many powers of ten.", "structures": "The learned potential OrbMol-v2, with a cheap continuum and corrections from DFT, searched the number of bound waters, the donors, the protons' places, the shape and the conformation. The lowest forms were then relaxed in B3LYP-D4 by PySCF, in C-PCM water with SMD's radii, with def2-SVP on H to F, def2-TZVP on heavier atoms (less the main groups' f functions), and diffuse functions on N, chalcogens and halogens. They were ranked by their free energy in ωB97M-V, the main method, less 8 kJ/mol for each bound water, which is our estimate of its gain from outer waters. The lowest was given outer waters, as were any close second and any likely form with one or two more bound waters, which may last only among outer ones. The lowest of those was then taken, by that method and the potential's vibrations, or by DFT's own where those were in doubt. It's used in every method. The model with no outer waters uses the form from which that cluster was begun, which needn't be its own lowest. Except under its clusters, a species is described below as it is with no outer waters.", "outer_waters": "The learned potential searched about 250 arrangements of the outer waters on that form, and B3LYP-D4 relaxed the whole of the likeliest cluster in which the solute keeps its protons and ligands. Its vibrations are from one-sided differences of DFT's forces, less the potential's estimate of their anharmonic error. A solute X has the chemical potential of X(H₂O)₁₂, less that of (H₂O)₁₂ at a twelfth of the liquid's concentration. One minimum so stands for the liquid's many arrangements. Bound waters may come off as it relaxes, which leaves more than 12 outer ones, and those further ones are subtracted at water's own chemical potential. The solute's conformation isn't searched again among the waters, so it may keep an inner hydrogen bond that they would really open. A free ligand, or an ion with only water's ligands, usually has the mean of two or three independent searches. Any CCSD(T) value with outer waters is ωB97M-V's, plus what CCSD(T) changes in the reaction without them, in which each proton is for this counted as H₃O⁺ less H₂O. There is none if a species has another form among the waters.", "free_energies": "All methods share the terms for nuclear motion: a rigid rotor with B3LYP-D4's unscaled harmonic vibrations, from differences of its forces, with Grimme's free-rotor entropy for modes under about 100 cm⁻¹. Small imaginary wavenumbers, which waters' nearly free turns often give, count as real. The terms include the spin's multiplicity and the symmetry number, which for a complex and its clusters is that of its donors on the nearest ideal polyhedron, halved if it's chiral and its ligand isn't. A linear complex has the whole molecule's, if that is larger. Other forms, conformers and orbital degeneracy aren't counted. Solutes are at 1 mol/L, and water is the pure liquid.", "energies": "Final energies are single points by PySCF, in the def2-TZVPD basis with density fitting, in SMD's continuum of water at 25 °C, with SMD18's radii for Br and I and at least 2 Å for each metal. Elements past Kr have def2's scalar-relativistic core potentials, and there is no other relativity, no spin–orbit coupling and no counterpoise correction. The second continuum is C-PCM, with 1.2 times the van der Waals radii (1.32 Å for H, and at least 2.4 Å for metals) and no surface tensions. The values in a vacuum are on the same structures. There most ions with two or more negative charges don't bind their last electrons, which only the basis holds in. Open shells are unrestricted. Several fillings of the centre's open shell were tried where its levels lie close.", "water": "With outer waters, a water molecule's chemical potential is the step from (H₂O)₁₂ to (H₂O)₁₃, by the means of about 16 searches of each. Without them, it's that of one molecule in the continuum, at 55.34 mol/L.", "properties": "Charges, spins and Wiberg's bond orders are of ωB97M-V's orbitals in SMD, in intrinsic atomic orbitals that are built on the free atoms' Hartree–Fock orbitals. The frontier levels are that calculation's too, where the lowest empty one is often a diffuse state, and the dipole is about the centre of mass.", "tests": "Of 464 species that were searched again with twice the starts, 13 came out over 14 kJ/mol lower with outer waters, which is 2.5 powers of ten in a constant, and 13 as much higher. The largest fall was 25 kJ/mol. Of 925 searches of outer waters on ions that had several, 1 ended over 25 kJ/mol above their middle one, or the lower of two. Such a stray is left out, but wouldn't be noticed in a complex with a ligand, which nearly always has only one. In 189 reactions with no outer waters, ωB97M-V/def2-QZVPPD was 2.9 kJ/mol from the main method on average (4.2% of their free energies' mean size). In 189 reactions with no outer waters, ωB97M-V by Psi4 was 0.9 kJ/mol from the main method on average (1.3% of their free energies' mean size).", "runs": "The runs below include those on rival forms, whose warnings needn't apply to the forms that are used."}, "results": [{"model": "with 12 outer waters", "equation": "[Cu(H₂O)₆]²⁺ + H₃SiO₄⁻ ⇌ [Cu(H₃SiO₄)(H₂O)₅]⁺ + H₂O", "known_error": "Against 553 binding constants that were measured, or follow from measured constants, ωB97M-V's values with 12 outer waters were 2.5 powers of ten off on average (50% of their mean size), with a mean error of +1.8. The other methods' average misses were: PBE0-D3(BJ) 3.3, r²SCAN-D4 2.9, CCSD(T) 2.5 (on 131). Between like-charged cases that differ only in the ion or the ligand, the 2741 changes were off by 67% of their measured mean size, and 92% of the 1754 of a power of ten or more had the right sign. Within one oxidation state, the 2708 changes were off by 67% of their measured mean size, and 92% of the 1736 of a power of ten or more had the right sign. The check of ωB97M-V, whose marks were 2 powers of ten, 50% and 85%, was missed. For the 270 with a ligand that we class, like this one, as binding by one donor, the mean error was +0.3, with a standard deviation of 1.9. For the 137 with this case's charges, the mean error was +1.3, with a standard deviation of 2.0. For the 59 with this ion, the mean error was +2.8, with a standard deviation of 2.0. For the 5 with this ligand, the mean error was −0.6, with a standard deviation of 1.7.", "scatter": "Independent searches of one solute's outer waters scatter by about 6 kJ/mol, which here is a standard deviation of about 1.3 in the value.", "log₁₀ K of binding": {"ωB97M-V": 6.3, "PBE0-D3(BJ)": 5.8, "r²SCAN-D4": 5.7}, "agreement": "The 3 methods agree in sign, and span 0.6, or 10% of ωB97M-V's value. They share the structures and the model of the water, whose errors aren't in that spread."}, {"model": "with no outer waters", "equation": "[Cu(H₂O)₆]²⁺ + H₃SiO₄⁻ ⇌ [Cu(H₃SiO₄)(H₂O)₅]⁺ + H₂O", "known_error": "Against 553 binding constants that were measured, or follow from measured constants, ωB97M-V's values with no outer waters were 9.3 powers of ten off on average (185% of their mean size), with a mean error of +9.3. The other methods' average misses were: PBE0-D3(BJ) 10.0, r²SCAN-D4 10.1, LC-ωPBE-D3(BJ) 10.4, CCSD(T) 9.1 (on 188). Between like-charged cases that differ only in the ion or the ligand, the 2741 changes were off by 121% of their measured mean size, and 93% of the 1754 of a power of ten or more had the right sign. Within one oxidation state, the 2708 changes were off by 120% of their measured mean size, and 93% of the 1736 of a power of ten or more had the right sign. The check of ωB97M-V, whose marks were 2 powers of ten, 50% and 85%, was missed. For the 270 with a ligand that we class, like this one, as binding by one donor, the mean error was +6.9, with a standard deviation of 5.1. For the 137 with this case's charges, the mean error was +7.7, with a standard deviation of 4.2. For the 59 with this ion, the mean error was +9.6, with a standard deviation of 5.4. For the 5 with this ligand, the mean error was +8.7, with a standard deviation of 4.0.", "log₁₀ K of binding": {"ωB97M-V": 12.2, "PBE0-D3(BJ)": 13.0, "r²SCAN-D4": 13.7, "LC-ωPBE-D3(BJ)": 12.8}, "agreement": "The 4 methods agree in sign, and span 1.5, or 12% of ωB97M-V's value. They share the structures and the model of the water, whose errors aren't in that spread.", "in_another_continuum": {"ωB97M-V in C-PCM": 18.8}}], "free_energy's_parts_kJ_per_mol": {"ωB97M-V energy in a vacuum": -956.8, "ωB97M-V SMD solvation": 864.1, "B3LYP-D4 nuclear motion, with spin and symmetry": 22.9, "total with no outer waters": -69.8, "ωB97M-V change to the model with outer waters": 33.6, "total with 12 outer waters": -36.2}, "species": [{"species": "[Cu(H₂O)₆]²⁺", "spin": "doublet", "spins_tried": ["doublet"], "ωB97M-V_⟨S²⟩": 0.751, "coordination_number": 6, "shape": "octahedral", "bonds_to_the_centre": [{"donor": "H₂O", "B3LYP-D4_lengths_Å": [2.022, 2.025, 2.027, 2.028, 2.302, 2.309], "ωB97M-V_bond_orders": [0.18, 0.18, 0.18, 0.18, 0.07, 0.07]}], "ωB97M-V_charges_e": {"Cu": 1.49, "H₂O, on average": 0.09}, "ωB97M-V_spin_on_the_centre": 0.81, "most_positive_proton": {"on": "O", "ωB97M-V_charge_e": 0.442, "B3LYP-D4_bond_length_Å": 0.973}, "ωB97M-V_levels_eV": {"highest filled": -11.1, "lowest empty": -1.126}, "ωB97M-V_dipole_D": 3.8, "ωB97M-V_SMD_solvation_energy_kJ_per_mol": -919.8, "B3LYP-D4_zero_point_energy_kJ_per_mol": 385.2, "B3LYP-D4_symmetric_stretch_of_the_bonds_to_the_centre_cm⁻¹": 373, "symmetry_number": 24, "searched": {"relaxations by the learned potential": 264, "constitutions ranked by DFT": 8, "forms that DFT began to relax": 6}, "other_forms": [{"form": "[Cu(H₂O)₅]²⁺", "spin": "doublet", "shape": "square pyramidal", "donors": {"H₂O": 5}, "free_energy_above_it_with_no_outer_waters_kJ_per_mol": {"ωB97M-V": 5.5, "PBE0-D3(BJ)": 2.9, "r²SCAN-D4": 5.8, "LC-ωPBE-D3(BJ)": -0.2}}, {"form": "[Cu(H₂O)₄]²⁺", "spin": "doublet", "shape": "square planar", "donors": {"H₂O": 4}, "free_energy_above_it_with_no_outer_waters_kJ_per_mol": {"ωB97M-V": 33.1, "PBE0-D3(BJ)": 29.0, "r²SCAN-D4": 35.6, "LC-ωPBE-D3(BJ)": 23.6}}], "its_clusters_with_outer_waters": [{"hydrogen_bonds_given_to_the_outer_waters": 12, "hydrogen_bonds_taken_from_them": 5, "ωB97M-V_charge_on_them_e": 0.58, "B3LYP-D4_bonds_to_the_centre_Å": {"H₂O": [2.018, 2.023, 2.03, 2.035, 2.403, 2.435]}, "ωB97M-V_chemical_potential_less_that_with_no_outer_waters_kJ_per_mol": -25.5}, {"hydrogen_bonds_given_to_the_outer_waters": 12, "hydrogen_bonds_taken_from_them": 4, "ωB97M-V_charge_on_them_e": 0.6, "B3LYP-D4_bonds_to_the_centre_Å": {"H₂O": [1.963, 1.994, 2.066, 2.082, 2.33, 2.508]}, "ωB97M-V_chemical_potential_less_that_with_no_outer_waters_kJ_per_mol": -27.8}, {"hydrogen_bonds_given_to_the_outer_waters": 12, "hydrogen_bonds_taken_from_them": 4, "ωB97M-V_charge_on_them_e": 0.62, "B3LYP-D4_bonds_to_the_centre_Å": {"H₂O": [2.004, 2.019, 2.022, 2.033, 2.425, 2.428]}, "ωB97M-V_chemical_potential_less_that_with_no_outer_waters_kJ_per_mol": -25.9}]}, {"species": "H₃SiO₄⁻", "spin": "singlet", "the_ligands'_movable_protons_are_on": {"O": 3}, "most_positive_proton": {"on": "O", "ωB97M-V_charge_e": 0.409, "B3LYP-D4_bond_length_Å": 0.968}, "ωB97M-V_most_negative_donor's_charge_e": -1.24, "ωB97M-V_levels_eV": {"highest filled": -9.673, "lowest empty": 0.75}, "ωB97M-V_dipole_D": 2.56, "ωB97M-V_SMD_solvation_energy_kJ_per_mol": -328.1, "B3LYP-D4_zero_point_energy_kJ_per_mol": 118.1, "symmetry_number": 3, "searched": {"relaxations by the learned potential": 176, "constitutions ranked by DFT": 1, "forms that DFT began to relax": 5}, "its_clusters_with_outer_waters": [{"hydrogen_bonds_given_to_the_outer_waters": 3, "hydrogen_bonds_taken_from_them": 6, "ωB97M-V_charge_on_them_e": -0.26, "ωB97M-V_chemical_potential_less_that_with_no_outer_waters_kJ_per_mol": -28.3}, {"hydrogen_bonds_given_to_the_outer_waters": 3, "hydrogen_bonds_taken_from_them": 6, "ωB97M-V_charge_on_them_e": -0.26, "ωB97M-V_chemical_potential_less_that_with_no_outer_waters_kJ_per_mol": -24.0}, {"hydrogen_bonds_given_to_the_outer_waters": 3, "hydrogen_bonds_taken_from_them": 6, "ωB97M-V_charge_on_them_e": -0.25, "ωB97M-V_chemical_potential_less_that_with_no_outer_waters_kJ_per_mol": -29.5}]}, {"species": "[Cu(H₃SiO₄)(H₂O)₅]⁺", "spin": "doublet", "spins_tried": ["doublet"], "ωB97M-V_⟨S²⟩": 0.751, "coordination_number": 6, "shape": "octahedral", "opposite_each_other": ["H₂O and H₂O", "H₂O and H₂O", "H₂O and O of H₃SiO₄"], "bonds_to_the_centre": [{"donor": "O of H₃SiO₄", "B3LYP-D4_lengths_Å": [1.913], "ωB97M-V_bond_orders": [0.28]}, {"donor": "H₂O", "B3LYP-D4_lengths_Å": [2.031, 2.074, 2.085, 2.361, 2.398], "ωB97M-V_bond_orders": [0.17, 0.16, 0.15, 0.07, 0.07]}], "ωB97M-V_charges_e": {"Cu": 1.45, "H₃SiO₄": -0.71, "H₂O, on average": 0.05}, "ωB97M-V_spin_on_the_centre": 0.79, "the_ligands'_movable_protons_are_on": {"O": 3}, "most_positive_proton": {"on": "O", "ωB97M-V_charge_e": 0.439, "B3LYP-D4_bond_length_Å": 0.972}, "ωB97M-V_levels_eV": {"highest filled": -10.645, "lowest empty": -0.56}, "ωB97M-V_dipole_D": 11.2, "ωB97M-V_SMD_solvation_energy_kJ_per_mol": -353.0, "B3LYP-D4_zero_point_energy_kJ_per_mol": 446.7, "symmetry_number": 4, "searched": {"relaxations by the learned potential": 660, "constitutions ranked by DFT": 50, "forms that DFT began to relax": 10}, "other_forms": [{"form": "[Cu(H₃SiO₄)(H₂O)₃]⁺", "spin": "doublet", "shape": "square planar", "donors": {"O of H₃SiO₄": 1, "H₂O": 3}, "the_ligands'_movable_protons_are_on": {"O": 3}, "free_energy_above_it_with_no_outer_waters_kJ_per_mol": {"ωB97M-V": 5.7, "PBE0-D3(BJ)": 0.1, "r²SCAN-D4": 6.9, "LC-ωPBE-D3(BJ)": -5.6}}], "B3LYP-D4_harmonic_wavenumbers_cm⁻¹": "39 43 58 71 74 89 99 105 118 123 131 147 155 168 172 184 194 223 231 253 270 292 293 300 331 337 344 361 371 376 385 400 409 465 493 516 591 610 644 699 762 797 824 840 867 893 919 1041 1562 1571 1576 1594 1598 3392 3545 3736 3744 3765 3790 3803 3806 3808 3809 3815 3821 3844", "B3LYP-D4_atoms_Å": "Cu 0.000 0.000 0.000; O 0.005 -0.037 -1.913; Si 0.783 -1.067 -2.836; O 0.244 -2.588 -2.427; O 2.408 -0.948 -2.542; O 0.618 -0.829 -4.454; O 2.362 -0.366 0.194; O -2.329 0.359 0.150; O 0.247 2.069 -0.068; O -0.348 -2.039 0.160; O 0.045 0.149 2.025; H 0.657 -3.374 -2.817; H 3.026 -1.535 -3.002; H -0.252 -0.978 -4.855; H 2.617 -0.549 -0.736; H 2.810 0.463 0.417; H -2.806 -0.388 0.543; H -2.583 1.124 0.691; H 0.834 2.418 0.622; H 0.652 2.327 -0.913; H 0.242 -2.464 0.802; H -0.159 -2.468 -0.711; H 0.784 -0.350 2.413; H -0.756 -0.207 2.445", "its_clusters_with_outer_waters": [{"hydrogen_bonds_given_to_the_outer_waters": 11, "hydrogen_bonds_taken_from_them": 7, "ωB97M-V_charge_on_them_e": 0.38, "B3LYP-D4_bonds_to_the_centre_Å": {"O of H₃SiO₄": [1.927], "H₂O": [2.035, 2.046, 2.072, 2.45, 2.522]}, "ωB97M-V_chemical_potential_less_that_with_no_outer_waters_kJ_per_mol": -29.1}], "the_first_cluster's_B3LYP-D4_atoms_Å": "Cu 0.000 0.000 0.000; O -0.572 0.113 -1.837; Si -0.269 -0.918 -3.020; O -0.707 -2.420 -2.488; O 1.318 -0.988 -3.442; O -1.116 -0.538 -4.387; O 2.359 -0.502 -0.736; O -2.347 0.039 0.702; O 0.213 2.034 0.068; O -0.254 -2.053 0.118; O 0.730 -0.081 1.897; H -0.678 -3.200 -3.111; H 1.721 -0.108 -3.678; H -2.063 -0.295 -4.236; H 2.237 -0.754 -1.671; H 2.900 0.319 -0.741; H -2.776 -0.495 -0.010; H -2.608 0.973 0.558; H 0.947 2.290 0.688; H 0.432 2.428 -0.815; H 0.561 -2.469 0.468; H -0.401 -2.421 -0.787; H 1.315 -0.872 1.963; H -0.033 -0.236 2.525; O 0.558 3.099 -2.422; H -0.401 2.965 -2.612; H 0.708 4.055 -2.472; O 2.268 2.317 1.783; H 1.962 1.434 2.069; H 2.939 2.142 1.089; O 3.793 1.853 -0.532; H 4.761 1.802 -0.582; H 3.543 2.539 -1.171; O -0.632 -4.392 -4.293; H -1.387 -4.995 -4.226; H -0.809 -3.840 -5.096; O -3.609 0.233 -3.531; H -3.259 1.087 -3.174; H -4.372 0.454 -4.086; O 2.265 -2.267 1.290; H 3.018 -2.782 1.615; H 2.582 -1.731 0.524; O -2.069 2.194 -2.443; H -1.521 1.397 -2.174; H -2.382 2.558 -1.590; O -1.532 -0.538 3.218; H -2.009 -0.354 2.371; H -1.838 0.138 3.841; O -2.442 2.787 0.283; H -2.728 3.506 0.866; H -1.465 2.721 0.378; O -0.992 -2.556 -6.301; H -1.829 -2.612 -6.785; H -1.091 -1.780 -5.702; O -3.382 -1.549 -1.346; H -2.588 -2.024 -1.652; H -3.600 -0.949 -2.092; O 2.297 1.491 -3.870; H 3.143 1.553 -3.401; H 1.688 2.089 -3.373"}], "run_times": ["a search by a learned potential (OrbMol-v2, with a cheap continuum), with single points by B3LYP-D4 in C-PCM water in PySCF, 3 runs (3 to 19 atoms): 18 to 197 s each on 8 vCPUs (AMD EPYC).", "relaxation of the likeliest forms by B3LYP-D4 in C-PCM water, in PySCF, 2 runs (19 to 21 atoms): 156 to 597 s each on 8 vCPUs (AMD EPYC).", "a search by a learned potential (OrbMol-v2, with a cheap continuum), with single points and forces by B3LYP-D4 in C-PCM water in PySCF (19 atoms): 230 s on 8 vCPUs (AMD EPYC).", "relaxation of the likeliest forms by B3LYP-D4 in C-PCM water, in PySCF, 2 runs (3 to 8 atoms): 17 to 177 s each on 4 vCPUs (AMD EPYC).", "vibrations by B3LYP-D4 in C-PCM water, in PySCF, 2 runs (3 to 8 atoms): 5 to 91 s each on 4 vCPUs (AMD EPYC).", "def2-TZVPD single points in PySCF, in four functionals in SMD water, and in ωB97M-V also in C-PCM and a vacuum, 13 runs (3 to 24 atoms): 11 to 1,374 s each on 4 vCPUs (AMD EPYC).", "vibrations by B3LYP-D4 in C-PCM water, in PySCF, 5 runs (13 to 24 atoms): 98 to 1,274 s each on 16 vCPUs (AMD EPYC, Intel Xeon).", "a search of outer waters by a learned potential (OrbMol-v2, with a cheap continuum), 7 runs (44 to 60 atoms): 609 to 1,164 s each on 32 vCPUs (AMD EPYC, Intel Xeon).", "relaxation with outer waters by B3LYP-D4 in C-PCM water, in PySCF, 6 runs (44 to 55 atoms): 348 to 1,263 s each on 16 vCPUs (AMD EPYC, Intel Xeon).", "vibrations with outer waters by B3LYP-D4 in C-PCM water, in PySCF, 17 runs (44 to 60 atoms): 1,371 to 2,673 s each on 32 vCPUs (AMD EPYC, Intel Xeon).", "def2-TZVPD single points in PySCF, in three functionals in SMD water, 6 runs (44 to 55 atoms): 546 to 1,498 s each on 16 vCPUs (AMD EPYC, Intel Xeon).", "a search by a learned potential (OrbMol-v2, with a cheap continuum), with single points by B3LYP-D4 in C-PCM water in PySCF (24 atoms): 394 s on 16 vCPUs (AMD EPYC).", "relaxation of the likeliest forms by B3LYP-D4 in C-PCM water, in PySCF (24 atoms): 946 s on 16 vCPUs (AMD EPYC).", "a search by a learned potential (OrbMol-v2, with a cheap continuum), with single points and forces by B3LYP-D4 in C-PCM water in PySCF, 2 runs (24 atoms): 433 to 482 s each on 16 vCPUs (AMD EPYC).", "relaxation with outer waters by B3LYP-D4 in C-PCM water, in PySCF (60 atoms): 1,463 s on 32 vCPUs (AMD EPYC).", "def2-TZVPD single points in PySCF, in three functionals in SMD water (60 atoms): 1,463 s on 32 vCPUs (AMD EPYC)."]}